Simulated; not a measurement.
{"formula": "ZnMoO4", "space_group": "P-1", "property": "refractive index and optical absorption", "method": {"name": "r²SCAN by independent particles, moved to HSE06's gap, without excitons, local fields, phonons or spin–orbit coupling", "program": "dft", "known_error": "In our tests on 54 crystals with direct gaps over 1.2 eV, it missed the refractive index measured below the gap by 3% on average, while Abbe numbers were about a quarter too high, and absorption near the edge was often only half the measured."}, "notes": ["The onsets share the error of HSE06's gap. In our tests on 35 oxides of early transition metals to which it gave over 4 eV, HSE06's gap was always wider than the measured one, mostly an edge of absorption, by 1.0 eV on average.", "Coordinates of k are in the reciprocal axes of the conventional cell.", "The remaining notes are on the crystal's structure and ground state.", "In a wide-gap oxide of Ti, V, Nb, Ta, Mo or W, the gap in r²SCAN is typically 0 to 15% below the measured edge of absorption, by our tests."], "structure": {"cell": {"a": 6.955, "b": 8.34, "c": 9.695, "alpha": 96.58, "beta": 107.02, "gamma": 101.71}, "sites": [["Zn", "2i", 0.0322, 0.1144, 0.2877], ["Zn", "2i", 0.2537, 0.6952, 0.9099], ["Zn", "2i", 0.4662, 0.3056, 0.512], ["Mo", "2i", 0.0226, 0.2964, 0.625], ["Mo", "2i", 0.3003, 0.3969, 0.1602], ["Mo", "2i", 0.4943, 0.0108, 0.2433], ["O", "2i", 0.0221, 0.123, 0.7141], ["O", "2i", 0.0487, 0.2681, 0.1432], ["O", "2i", 0.1425, 0.2723, 0.4837], ["O", "2i", 0.1523, 0.4805, 0.7531], ["O", "2i", 0.2347, 0.7005, 0.4612], ["O", "2i", 0.2546, 0.5619, 0.0725], ["O", "2i", 0.2643, 0.867, 0.7625], ["O", "2i", 0.3396, 0.9048, 0.0699], ["O", "2i", 0.3507, 0.1372, 0.3181], ["O", "2i", 0.441, 0.289, 0.0768], ["O", "2i", 0.4467, 0.4775, 0.3501], ["O", "2i", 0.4501, 0.135, 0.6465]], "relaxed_in": "r²SCAN", "starting_structure": "a measured one from the Crystallography Open Database"}, "values": {"refractive_index_at_long_wavelengths": 1.98, "electronic_permittivity": 3.9, "refractive_index_at_589_nm": 2.02, "refractive_index_at_589_nm_by_polarisation": {"at 27° from c": 2.01, "at 55° from b": 2.02, "at 36° from b": 2.04}, "birefringence_at_long_wavelengths": 0.025, "birefringence_at_589_nm": 0.025, "abbe_number": 29, "onset_of_direct_absorption_at_1_per_μm_eV": 5.19, "onset_above_band_gap_eV": 0.08, "onset_of_direct_absorption_at_10_per_μm_eV": 5.34, "direct_absorption_at_589_nm_per_μm": 0, "efficiency_of_an_ideal_solar_cell_0.5_μm_thick_by_direct_absorption_percent": 0.0}, "measured": ["The measured optical gap is about 3.96 eV, as the cut-off of a 2 mm thickness, at an unstated temperature, by optical transmission, on a single crystal, taken here to be of the form with space group P-1 (Shlegel et al., arXiv:1312.3515, 2013).", "A measured optical gap includes the effect of vibrations, which usually narrow it, by as much as 1 eV in the widest gaps. The exciton's binding lowers it too, and only some calculations include that. It can lie above a calculated one where the gap is indirect or forbidden, or where it is read from a Tauc plot, which depends on the kind of transition that is assumed."], "ground_state": {"method": "r²SCAN", "program": "dft", "energy_above_hull_meV_per_atom": 0, "magnetic_order": "none"}, "notes_on_the_results": {"notes": ["Every transition is moved up by 1.20 eV, which makes the least direct gap 5.17 eV, as in HSE06. The band gap in HSE06 is 5.10 eV, and without phonons nothing is absorbed between the two.", "The transition across r²SCAN's least direct gap, at a point near k = (−0.08, 0.21, 0.34), is weak: its Kane energy 2|p|²/m is 0.07 eV, as a mean over polarisations. The first transition at that point whose mean Kane energy is 1 eV or more lies 0.80 eV higher.", "Some polarisation reaches 1 per μm at 5.17 eV, and at 5.25 eV all of them do, a spread of 0.08 eV.", "Up to 12 eV, the mean ε₂, smoothed, has peaks of 5.9 at 6.1 eV and 6.7 at 8.3 eV."]}, "run_times": {"this_property": ["HSE06 single point with band energies (36 atoms, 12 k-points, bands at 4 k-points): 5.3 min on 16 vCPUs (AMD EPYC).", "r²SCAN single point with independent-particle optics, 2 runs (36 atoms, 36 k-points): 58 s (1 k-point for the optics, 93 empty bands) and 9.3 min (140 empty bands) on 16 vCPUs (AMD EPYC).", "Together these used 4.2 vCPU-hours."]}}